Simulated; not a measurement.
{"formula": "VNi6", "space_group": "R-3m", "property": "relaxed structure and formation energy", "method": {"name": "r²SCAN", "program": "dft", "known_error": "On alloys and other crystals with few anions or none in our tests, it missed measured formation enthalpies by 0.05 eV per atom and volumes by 1.5% on average. Its competing phases and elements may have used any of our builds. Put on one zero, their energies agreed within 0.13 meV per atom in nine of ten, but about one magnetic run in fifty ended in another state."}, "notes": ["A learned potential took the relaxation's first steps, and DFT finished it. No distortion of lower symmetry was looked for, except any that an order of spins or orbitals brings, so the crystal may be unstable against one.", "The hull is built from a list of measured and predicted phases of these elements, in the same method. Most of those were relaxed by a learned potential and then loosely by DFT, which in a few left the potential's cell as it was.", "In our tests the cohesive energies of 22 transition metals missed by 0.4 eV per atom on average, and a compound carries its elements' errors in proportion.", "The states at the Fermi level are averaged over about 0.1 eV.", "A label such as Ni1 counts that element's sites, in the structure's order.", "The formation energy is relative to bcc V and ferromagnetic fcc Ni.", "Our list of phases has no other structure of this formula, so none was compared."], "caution": "Some of these results are doubtful; see the notes after them.", "structure": {"cell": {"a": 3.933, "c": 16.836}, "sites": [["V", "3a", 0, 0, 0], ["Ni", "6c", 0, 0, 0.142], ["Ni", "6c", 0, 0, 0.2876], ["Ni", "6c", 0, 0, 0.431]], "relaxed_in": "r²SCAN", "before_relaxation": {"source": "a calculated one from the Alexandria database", "space_group": "R-3m", "cell": {"a": 3.984, "c": 17.022}, "sites": [["V", "3a", 0, 0, 0], ["Ni", "6c", 0, 0, 0.1419], ["Ni", "6c", 0, 0, 0.2876], ["Ni", "6c", 0, 0, 0.4306]]}}, "values": {"formation_energy_eV_per_atom": -0.01, "energy_above_hull_meV_per_atom": 117, "cohesive_energy_eV_per_atom": 4.67, "band_gap_eV": 0.0, "states_at_fermi_level_per_eV_per_atom": 0.92, "unenhanced_sommerfeld_coefficient_mJ_per_K2_per_mol_of_atoms": 2.16, "density_g_per_cm3": 8.9, "volume_Å3_per_atom": 10.74, "magnetic_order": "none", "dimensions_of_bonding": 3, "is_polar": false, "nearest_neighbours_Å": {"Ni–Ni": 2.32, "V–Ni": 2.39}, "neighbours": {"V": "14 Ni (2 at 2.39, 6 at 2.40 and 6 at 2.80 Å)", "Ni1": "13 Ni (7 at 2.39 to 2.45 and 6 at 2.76 to 2.79 Å) and 1 V at 2.39 Å", "Ni2": "3 V at 2.40 Å and 11 Ni at 2.41 to 2.79 Å", "Ni3": "11 Ni (8 at 2.32 to 2.43 and 3 at 2.76 Å) and 3 V at 2.80 Å"}, "shortest_distances_of_other_pairs_Å": {"V–V": 3.93}, "lowest_mixture_of_other_formulas": [{"formula": "VNi3", "space_group": "I4/mmm", "share_of_atoms": 0.571, "formation_energy_eV_per_atom": -0.223, "structure_is_from": "the Materials Project"}, {"formula": "Ni", "share_of_atoms": 0.429}], "energy_above_that_mixture_meV_per_atom": 117}, "notes_on_the_results": {"notes": ["In a separate calculation of its elastic constants at 0 K, a strain lowered the structure's energy, so it came out mechanically unstable. These values are for it undistorted.", "No lower state came from starting with parallel or opposed spins. The first, coarse run had moments, which died in the relaxation."]}, "run_times": {"relaxation_and_ground_state": ["The learned potential PET-OMat, first guess at the structure, which DFT may not use (7 atoms): 8 s on 4 vCPUs (AMD EPYC).", "r²SCAN single point, 19 runs (7 atoms): from 7 s (500 k-points, light settings) to 24 s (500 k-points, spin-polarised, light settings) on 4 vCPUs, summing to 5.0 min.", "r²SCAN single point, 2 runs (14 atoms, 392 k-points, spin-polarised, light settings): 10 to 13 s each on 16 vCPUs (AMD EPYC).", "r²SCAN relaxation, 2 runs (7 atoms, 500 k-points, spin-polarised, 5 steps): 7 to 10 s each on 16 vCPUs (AMD EPYC).", "r²SCAN single point with band energies (7 atoms, 700 k-points, bands at 300 k-points): 35 s on 4 vCPUs (Intel Xeon).", "Together these used 34 vCPU-minutes."]}}